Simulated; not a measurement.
{"formula": "GeSi", "crystal": "ordered SiGe", "space_group": "F-43m", "property": "how much a point defect lowers the lattice thermal conductivity", "of": {"defect": "Fe on Ge's site", "site": "4a (0, 0, 0)", "charge": -1, "unpaired_electrons": 1, "guest's_distance_from_that_site_in_r²SCAN_Å": 0.07, "masses_amu": {"Fe": 55.8, "Ge": 72.6}, "1e20_per_cm3_as_percent_of_the_atoms": 0.21}, "series": ["Defects on Ge's site in ordered SiGe, at a charge of −1, as scatterers of heat", "Fe on Ge's site in ordered SiGe, at each charge, as a scatterer of heat", "Fe on Ge's site in different crystals, at a charge of −1, as a scatterer of heat"], "method": {"programs": "VASP 6.6.1 for the forces, phono3py 4.13 for three-phonon scattering and the Boltzmann equation, FourPhonon 1.3 for four-phonon scattering, and our own scripts for the sum over the three lowest branches, isotope scattering (by Tamura's formula), relaxations, force constants and T-matrix", "steps": ["The defect's spin and starting structure were taken from a separate search of ours in VASP, among several structures. By that search's energies in r²SCAN, set against HSE06's band edges, this is its stable charge for Fermi levels from 0.58 to 0.99 eV above the valence-band top, in a gap of 1.09 eV.", "It was relaxed in r²SCAN in supercells of 64 and 216 sites, and from r²SCAN's structure in HSE06 and in PBEsol in 64, each at that method's own lattice constants, in a uniform background charge, with its spin held. Since one k-point can distort a defect in the small supercell, r²SCAN relaxed it there with 4 symmetric ones, and the force that one alone then leaves was taken out of the other two methods' relaxations. Its distances and stretching constants are given for the large supercell in r²SCAN, and for the small one in the other two. ", "In each of those, force constants were calculated for the guest and its first neighbours, and for any far-moved or spin-bearing atoms and their neighbours, by moves of ±0.02 Å, with symmetry used for equivalent atoms. In r²SCAN's small supercell that was done for the nearest 17 atoms, out to about the second neighbours, and every method takes the outer ones' part from there. HSE06 and PBEsol take the change from the small supercell to the large one from r²SCAN. Further out, to about 11 Å, the change in the force constants comes from the defect's strain and the pure crystal's third-order constants.", "Each phonon's rate of scattering is the T-matrix's, which holds to all orders for one defect in an endless crystal (after Mingo and others, 2010). It's averaged over the defect's orientations, multiplied by the concentration, and added to the phonon's other rates. A rate that is given for a frequency is a weighted mean over the phonons within about 12% of it, each scaled to it as the fourth power (or within about 20% and as the square, for the pure crystal's). So near a sharp resonance it can be far from the rate at that very frequency. Mass and bonds interfere, so their separate parts don't add up to the whole. A resonance here is a frequency at which one scattering channel's phase shift rises through an odd multiple of π/2, where that channel scatters as strongly as it can. It may be sharp or very broad, and is counted only if the shift goes on by at least 0.1π before it falls back. The shifts are found with the crystal's spectrum smoothed over about 0.2% of its highest frequency, so a resonance that needs a sharper feature of that spectrum, such as a flat band's edge, isn't counted. In 200 tests on coarser grids of frequencies and wavevectors, 96% gave the same result within 3%. In the others the lowest resonance moved by up to 60%, or was found on only one grid.", "The pure crystal was relaxed in each method, at 0 K and with no thermal expansion. HSE06's was relaxed in r²SCAN with the hybrid's change in the forces and stress added, as found in a supercell of 64 atoms.", "Its harmonic force constants come from moving each atom by ±0.02 Å, in r²SCAN in a supercell of 216 atoms. HSE06's and PBEsol's are those, plus the method's own difference from r²SCAN in 64 atoms. Each supercell has one k-point, away from Γ, and a cutoff of 420 eV. The host's Ge has its d shell in the PAW core. The dipoles' long-range part has VASP's Born charges in PBEsol, and the electronic permittivity in r²SCAN from our DFT code.", "Its third- and fourth-order constants were fitted to the forces in small, randomly shaken supercells, in r²SCAN and in PBEsol. HSE06 has no fit of its own. It takes r²SCAN's, with the third order multiplied by 1.01, the ratio of the two methods' cubic forces in one shaken supercell.", "The conductivity is the lattice's alone, with three-phonon, four-phonon and natural isotope scattering, and is a mean over directions unless one is named. Relaxation times were summed over a mesh of 29,791 wavevectors, except in the three lowest branches, which our own script summed over 6,000 distinct ones that crowd towards Γ. There the three- and four-phonon rates are interpolated, with the three-phonon ones near Γ calculated on meshes two and four times as fine. For longer waves than were calculated, both are taken to fall as the square of the frequency. What the full solution of the Boltzmann equation adds to the relaxation times' result was taken from a mesh of 9,261 wavevectors, and the tunnelling between branches was added."], "known_error": "This method missed our pass mark against measurements at 300 K. For 11 impurities that give few free carriers, r²SCAN's added thermal resistivity is typically off by a factor of 1.6, either way, where the mark was 1.5. The worst three are off by 2.5 to 3, and the conductivity itself typically by 22%. Of 21 pairs of their samples that differ clearly, 15 are in the right order. A twelfth impurity gave no result. It's much worse for dopants that give free carriers. For five in Si, 3C-SiC and GaN, the measured added resistivity is typically four times r²SCAN's, and can be far more, probably because the carriers' own scattering is left out. So these values aren't those of a crystal with that many free carriers. The change in the force constants is cut off beyond the nearest atoms, in every method alike. Against r²SCAN's own forces for a frozen sound wave, on ten dopants, that put the bonds' part of the scattering off by about 10% in the middle of the acoustic band, and by a typical factor of 1.5 (2.7 at worst) at the lowest frequencies tested, either way. Against published calculations of 12 defects, r²SCAN's added resistivity is within 40% for nine. For three shallow dopants it's about two to four times smaller than theirs, which we haven't explained."}, "results": {"r²SCAN": {"mean_conductivity_at_300_K_without_free_carriers_W_per_m_K": {"pure": 128, "1e17 per cm³": 124, "1e18 per cm³": 110, "1e19 per cm³": 76.3, "1e20 per cm³": 32.0, "1e21 per cm³": 8.51}, "defects_per_cm3_that_lower_it_by": {"a tenth": 5.8e+17, "half": 1.9e+19}, "with_1e20_defects_per_cm3": {"fall_at_300_K_percent": 75, "added_thermal_resistivity_at_300_K_m_K_per_kW": 23, "conductivity_at_300_K_with_part_of_the_scattering_W_per_m_K": {"the change of mass alone": 118, "the change of the bonds alone": 32.7}, "other_conductivities_W_per_m_K": {"at 200 K": {"pure": 194, "with_defects": 39.5}, "at 400 K": {"pure": 95.0, "with_defects": 27.8}, "at 600 K": {"pure": 61.1, "with_defects": 22.2}, "with boundaries that limit free paths to 20 nm, at 300 K": {"pure": 10.5, "with_defects": 7.89}, "with boundaries that limit free paths to 100 nm, at 300 K": {"pure": 29.5, "with_defects": 15.6}, "with boundaries that limit free paths to 1000 nm, at 300 K": {"pure": 73.1, "with_defects": 22.6}}, "below_which_half_of_the_heat_is_carried_by_relaxation_times_at_300_K": {"frequency_THz": {"pure": 2.1}, "free_path_nm": {"pure": 780}}, "mean_scattering_rates_of_phonons_at_300_K_per_ns": {"0.5 THz": {"by_the_defects": 1.1, "by_their_mass_alone": 0.00052, "by_their_bonds_alone": 1.1, "in_the_pure_crystal": 0.74}, "1 THz": {"by_the_defects": 77, "by_their_mass_alone": 0.0087, "by_their_bonds_alone": 83, "in_the_pure_crystal": 1.9}, "1.5 THz": {"by_the_defects": 290, "by_their_mass_alone": 0.049, "by_their_bonds_alone": 260, "in_the_pure_crystal": 2.6}, "2 THz": {"by_the_defects": 66, "by_their_mass_alone": 0.2, "by_their_bonds_alone": 62, "in_the_pure_crystal": 4.0}, "3 THz": {"by_the_defects": 56, "by_their_mass_alone": 2.6, "by_their_bonds_alone": 56, "in_the_pure_crystal": 22}, "4 THz": {"by_the_defects": 59, "by_their_mass_alone": 6.7, "by_their_bonds_alone": 58, "in_the_pure_crystal": 33}}}, "lowest_resonance": {"frequency_THz": 1.3}, "the_guest's_neighbours": [{"to": "3 Si", "distance_Å": 2.24, "stretching_constant_eV_per_Å2": 8.2}, {"to": "1 Si", "distance_Å": 2.27, "stretching_constant_eV_per_Å2": 8.3}], "Ge's_neighbours_in_the_pure_crystal": [{"to": "4 Si", "distance_Å": 2.4, "stretching_constant_eV_per_Å2": 7.3}], "principal_stiffnesses_against_moving_that_atom_alone_eV_per_Å2": {"Fe": [13.4, 13.4, 16.5], "Ge in the pure crystal": [12.7, 12.7, 12.7]}}, "HSE06": {"mean_conductivity_at_300_K_without_free_carriers_W_per_m_K": {"pure": 133, "1e17 per cm³": 130, "1e18 per cm³": 114, "1e19 per cm³": 78.7, "1e20 per cm³": 33.5, "1e21 per cm³": 9.57}, "defects_per_cm3_that_lower_it_by": {"a tenth": 5.6e+17, "half": 1.8e+19}, "with_1e20_defects_per_cm3": {"fall_at_300_K_percent": 75, "added_thermal_resistivity_at_300_K_m_K_per_kW": 22, "conductivity_at_300_K_with_part_of_the_scattering_W_per_m_K": {"the change of mass alone": 123, "the change of the bonds alone": 33.0}, "other_conductivities_W_per_m_K": {"at 200 K": {"pure": 203, "with_defects": 42.1}, "at 400 K": {"pure": 99.5, "with_defects": 28.8}, "at 600 K": {"pure": 64.4, "with_defects": 22.9}, "with boundaries that limit free paths to 20 nm, at 300 K": {"pure": 10.7, "with_defects": 7.98}, "with boundaries that limit free paths to 100 nm, at 300 K": {"pure": 30.5, "with_defects": 15.6}, "with boundaries that limit free paths to 1000 nm, at 300 K": {"pure": 75.5, "with_defects": 22.6}}, "below_which_half_of_the_heat_is_carried_by_relaxation_times_at_300_K": {"frequency_THz": {"pure": 2.2}, "free_path_nm": {"pure": 810}}, "mean_scattering_rates_of_phonons_at_300_K_per_ns": {"0.5 THz": {"by_the_defects": 0.79, "by_their_mass_alone": 0.0005, "by_their_bonds_alone": 0.79, "in_the_pure_crystal": 0.68}, "1 THz": {"by_the_defects": 38, "by_their_mass_alone": 0.0085, "by_their_bonds_alone": 40, "in_the_pure_crystal": 1.9}, "1.5 THz": {"by_the_defects": 480, "by_their_mass_alone": 0.048, "by_their_bonds_alone": 460, "in_the_pure_crystal": 2.6}, "2 THz": {"by_the_defects": 82, "by_their_mass_alone": 0.19, "by_their_bonds_alone": 78, "in_the_pure_crystal": 3.8}, "3 THz": {"by_the_defects": 66, "by_their_mass_alone": 2.6, "by_their_bonds_alone": 72, "in_the_pure_crystal": 22}, "4 THz": {"by_the_defects": 62, "by_their_mass_alone": 6.7, "by_their_bonds_alone": 65, "in_the_pure_crystal": 30}}}, "lowest_resonance": {"frequency_THz": 1.4}, "the_guest's_neighbours": [{"to": "1 Si", "distance_Å": 2.32, "stretching_constant_eV_per_Å2": 6.8}, {"to": "3 Si", "distance_Å": 2.33, "stretching_constant_eV_per_Å2": 5.6}], "Ge's_neighbours_in_the_pure_crystal": [{"to": "4 Si", "distance_Å": 2.4, "stretching_constant_eV_per_Å2": 7.7}], "principal_stiffnesses_against_moving_that_atom_alone_eV_per_Å2": {"Fe": [10.4, 10.4, 12.3], "Ge in the pure crystal": [13.1, 13.1, 13.1]}}, "PBEsol": {"mean_conductivity_at_300_K_without_free_carriers_W_per_m_K": {"pure": 107, "1e17 per cm³": 105, "1e18 per cm³": 95.1, "1e19 per cm³": 68.7, "1e20 per cm³": 32.8, "1e21 per cm³": 11.0}, "defects_per_cm3_that_lower_it_by": {"a tenth": 8.2e+17, "half": 2.6e+19}, "with_1e20_defects_per_cm3": {"fall_at_300_K_percent": 69, "added_thermal_resistivity_at_300_K_m_K_per_kW": 21, "conductivity_at_300_K_with_part_of_the_scattering_W_per_m_K": {"the change of mass alone": 100, "the change of the bonds alone": 33.3}, "other_conductivities_W_per_m_K": {"at 200 K": {"pure": 168, "with_defects": 43.2}, "at 400 K": {"pure": 77.5, "with_defects": 27.2}, "at 600 K": {"pure": 48.1, "with_defects": 20.7}, "with boundaries that limit free paths to 20 nm, at 300 K": {"pure": 9.7, "with_defects": 7.24}, "with boundaries that limit free paths to 100 nm, at 300 K": {"pure": 26.1, "with_defects": 14.0}, "with boundaries that limit free paths to 1000 nm, at 300 K": {"pure": 61.0, "with_defects": 20.9}}, "below_which_half_of_the_heat_is_carried_by_relaxation_times_at_300_K": {"frequency_THz": {"pure": 1.9}, "free_path_nm": {"pure": 840}}, "mean_scattering_rates_of_phonons_at_300_K_per_ns": {"0.5 THz": {"by_the_defects": 0.44, "by_their_mass_alone": 0.00064, "by_their_bonds_alone": 0.44, "in_the_pure_crystal": 0.9}, "1 THz": {"by_the_defects": 18, "by_their_mass_alone": 0.011, "by_their_bonds_alone": 19, "in_the_pure_crystal": 2.1}, "1.5 THz": {"by_the_defects": 370, "by_their_mass_alone": 0.066, "by_their_bonds_alone": 360, "in_the_pure_crystal": 2.7}, "2 THz": {"by_the_defects": 57, "by_their_mass_alone": 0.33, "by_their_bonds_alone": 53, "in_the_pure_crystal": 7.5}, "3 THz": {"by_the_defects": 63, "by_their_mass_alone": 5.0, "by_their_bonds_alone": 63, "in_the_pure_crystal": 34}, "4 THz": {"by_the_defects": 61, "by_their_mass_alone": 7.7, "by_their_bonds_alone": 62, "in_the_pure_crystal": 35}}}, "lowest_resonance": {"frequency_THz": 1.5}, "the_guest's_neighbours": [{"to": "1 Si", "distance_Å": 2.21, "stretching_constant_eV_per_Å2": 10.0}, {"to": "3 Si", "distance_Å": 2.22, "stretching_constant_eV_per_Å2": 8.8}], "Ge's_neighbours_in_the_pure_crystal": [{"to": "4 Si", "distance_Å": 2.41, "stretching_constant_eV_per_Å2": 7.2}], "principal_stiffnesses_against_moving_that_atom_alone_eV_per_Å2": {"Fe": [14.9, 14.9, 17.9], "Ge in the pure crystal": [12.0, 12.0, 12.0]}}}, "agreement": "At 300 K, 1e20 of these defects per cm³ lower the mean conductivity by 75% in r²SCAN, 75% in HSE06 and 69% in PBEsol. So the methods agree closely on the added resistivity, whose largest value is 1.10 times the smallest. Beside that of the Ge that it replaces, the guest's mean stiffness is 14% higher in r²SCAN, 16% lower in HSE06 and 33% higher in PBEsol, so they disagree on that change's sign. In every method the change of the bonds alone scatters more than that of mass. The lowest resonance is at 1.3 THz in r²SCAN, 1.4 THz in HSE06 and 1.5 THz in PBEsol.", "structure": {"host": {"cell_in_Å": {"r²SCAN": {"a": 5.553}, "HSE06": {"a": 5.546}, "PBEsol": {"a": 5.56}}, "sites_in_r²SCAN": [["Ge", "4a", 0.0, 0.0, 0.0], ["Si", "4c", 0.25, 0.25, 0.25]], "starting_structure": "a calculated one from the Materials Project"}, "the_guest's_place_in_r²SCAN_as_fractions_of_the_cell": [0.993, 0.993, 0.007], "nearby_atoms_in_r²SCAN_in_Å_from_the_guest_with_x_along_a_and_y_in_the_plane_of_a_and_b": [["Fe", 0.0, 0.0, 0.0], ["Si", 1.34, 1.34, 1.19], ["Si", -1.19, 1.34, -1.34], ["Si", 1.34, -1.19, -1.35], ["Si", -1.31, -1.31, 1.31], ["Ge", -2.69, 0.05, -2.77], ["Ge", 2.77, 0.05, 2.69], ["Ge", 2.77, -2.69, -0.05], ["Ge", 0.05, -2.69, -2.77], ["Ge", -2.69, 2.77, -0.05], ["Ge", 0.05, 2.77, 2.69], ["Ge", -2.74, -2.74, 0.0], ["Ge", 0.0, -2.74, 2.74], ["Ge", -2.74, 0.0, 2.74], ["Ge", 2.81, 2.81, -0.04], ["Ge", 0.04, 2.81, -2.81], ["Ge", 2.81, 0.04, -2.81]]}, "notes": {"on all the methods": ["These values are for this defect alone, spread at random, with no clusters or precipitates. The higher concentrations may be far more than the crystal can dissolve.", "A charged defect comes with free carriers or with other defects that balance its charge, and their own scattering is left out, as is any heat that carriers conduct. For a shallow dopant, the free carriers can scatter more than the dopant does.", "Scattering by the defect's spin, or by its hopping between equivalent distortions, is left out.", "Spin–orbit coupling is left out.", "In r²SCAN, the added resistivity at 1e20 per cm³ changes by 1.3% without the finest mesh of wavevectors, by relaxation times, and by 5.3% if the second neighbours' own force constants come from the strain alone.", "The real material's atoms are disordered, which scatters phonons strongly. This ordered model conducts much better, so a defect lowers its conductivity by a larger share.", "The pure crystal's own force constants and scattering rates were calculated once beforehand, in 105 core-hours, which the runs below leave out.", "VASP prints its BRMIX warning once in a charged cell's first, rough run, since that starts from neutral atoms' density. That one is harmless."]}, "run_times": ["r²SCAN relaxation in VASP, 3 runs (64 to 216 atoms): 713 to 2,349 s each on 32 vCPUs (AMD EPYC, Intel Xeon).", "r²SCAN relaxation in VASP (64 atoms): 185 s on 16 vCPUs (AMD EPYC).", "r²SCAN force constants in VASP, 2 runs (64 atoms): 545 to 2,315 s each on 16 vCPUs (Intel Xeon).", "the change in the force constants, and the supercell's stability, 4 runs: 1 to 2 s each on 4 vCPUs (AMD EPYC, Intel Xeon).", "r²SCAN force constants in VASP, 3 runs (216 atoms): 2,967 to 3,850 s each on 32 vCPUs (AMD EPYC).", "the T-matrix, and the Boltzmann equation in phono3py, 3 runs: 258 to 304 s each on 16 vCPUs (AMD EPYC, Intel Xeon).", "the scattering's phase shifts, for any resonances, 3 runs: 72 to 83 s each on 16 vCPUs (AMD EPYC, Intel Xeon).", "HSE06 relaxation in VASP, 2 runs (64 atoms): 460 to 2,836 s each on 16 vCPUs (AMD EPYC).", "HSE06 single point, with the orbitals' phases, in VASP (64 atoms): 525 s on 16 vCPUs (AMD EPYC).", "HSE06 force constants in VASP, 3 runs (64 atoms): 2,373 to 2,954 s each on 16 vCPUs (AMD EPYC, Intel Xeon).", "PBEsol relaxation in VASP (64 atoms): 183 s on 16 vCPUs (Intel Xeon).", "PBEsol force constants in VASP (64 atoms): 433 s on 16 vCPUs (Intel Xeon)."]}